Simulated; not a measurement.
{"formula": "GdSbBr6", "space_group": "C2", "property": "Mössbauer parameters", "of": {"nucleus": "121Sb"}, "method": {"name": "r²SCAN+rVV10", "program": "dft", "known_error": "In our tests its isomer shifts missed 16 measured ones by 0.5 mm/s on average, and its quadrupole couplings missed 83 measured ones of various elements, three of them Sb's, by 10% in the median."}, "notes": ["The parameters are for atoms at rest. Velocities are for the γ ray of 37.13 keV. The coupling is eQVzz, for the ground level's tabulated quadrupole moment Q of −543 mb (Stone, IAEA, INDC(NDS)-0833, 2021).", "The hyperfine field rests on the calculated magnetic order, leaves out its orbital and dipolar parts, and isn't given as a value. At Sb in Pd₂MnSb it was 15% too large (Phys. Rev. C 13, OSTI 7362589).", "The isomer shift is against InSb, from the density at the nucleus by a straight line that is fitted to the measured shifts of 16 sites. In our tests that line put InSb itself at +0.47 mm/s, and not at zero. How well it ranks similar crystals hasn't been tested.", "Spin–orbit coupling is left out, which can move the gradients at and beside Gd and Sb. In our tests it moved some heavy elements' by next to nothing, and Bi's in Bi₂Se₃ by over half.", "The gradients are those of the magnetic state, whose order, uneven filling of the orbitals or slight distortion can give a site a gradient or an asymmetry that the structure's symmetry forbids.", "The remaining notes are on the crystal's structure and ground state.", "The gap of a halide in r²SCAN+rVV10 is typically 25 to 35% too narrow, by our tests.", "With spin–orbit coupling a gap in r²SCAN+rVV10 is usually too narrow, so it needn't be nearer the real one than the gap without.", "r²SCAN+rVV10 can choose the wrong magnetic order, or give one to a crystal that really has none."], "caution": "The crystal's structure or ground state is in some doubt; see the notes after the results.", "values": {"sites": {"Sb": {"isomer_shift_mm_per_s": -9.74, "quadrupole_coupling_mm_per_s": 0.2, "Vzz_1e21_V_per_m2": -0.44, "asymmetry": 0.46, "Vzz_axis": "along c", "contact_hyperfine_field_T": null}}}, "structure": {"cell": {"a": 7.097, "b": 12.269, "c": 6.752, "beta": 110.35}, "sites": [["Gd", "2a", 0, 0, 0], ["Sb", "2a", 0, 0.3328, 0], ["Br", "4c", 0.2366, 0.1672, 0.2562], ["Br", "4c", 0.2444, 0.3376, 0.7501], ["Br", "4c", 0.2471, 0.9944, 0.7495]], "relaxed_in": "r²SCAN+rVV10", "starting_structure": "a calculated one from the Open Quantum Materials Database"}, "ground_state": {"method": "r²SCAN+rVV10", "program": "dft", "energy_above_hull_meV_per_atom": 23, "magnetic_order": "ferromagnetic", "kind_of_order_is_decided_in_this_method": false}, "notes_on_the_results": {"notes": ["At Sb the calculation gives a contact hyperfine field of −3.1 T, counted as positive along the crystal's net spin moment.", "By Löwdin's projections, Sb's valence shell holds 1.98 s and 2.11 p electrons, of which the p orbital along the axis of Vzz holds 0.70 electrons, and the two across it 0.70 each on average. These counts move charge from anions to cations, so they compare only between sites with like neighbours, and to about 0.03 electron. In our tests an imbalance of under 0.2 electron followed the gradient poorly. In a few test crystals an s electron was worth about −19 mm/s of shift, and a p electron +1.", "The remaining notes are on the crystal's structure and ground state.", "The magnetic order is undecided, since the lowest states are too close to rank with confidence."]}, "run_times": {"this_property": ["r²SCAN+rVV10 single point with electric field gradients (8 atoms, 160 k-points, spin-polarised): 42 s on 16 vCPUs (Intel Xeon).", "r²SCAN+rVV10 single point (8 atoms, 160 k-points, spin-polarised): 44 s on 16 vCPUs (Intel Xeon).", "Together these used 23 vCPU-minutes."]}}